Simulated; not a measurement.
{"formula": "LiPaI4", "space_group": "C2/m", "property": "refractive index and optical absorption", "method": {"name": "r²SCAN+rVV10 by independent particles, moved to HSE06's gap, without excitons, local fields, phonons or spin–orbit coupling", "program": "dft", "known_error": "We have no test on magnets, and in our tests on 54 other crystals with direct gaps over 1.2 eV, it missed the refractive index measured below the gap by 3% on average."}, "notes": ["In a magnet one shift for all transitions is crude, and those within an ion's own shell, which colour many such crystals, are missing. Local fields would lower the index and the absorption most for light polarised perpendicular to its layers. In our tests on four layered semiconductors, that index less the one within the layers was 0.2 to 0.6 too high, so a large birefringence may be half the real one, and a small one many times too small or of the wrong sign. With Pa, spin–orbit coupling could lower the edge by anything from almost nothing to about 1.2 eV, and no value from this spectrum is corrected for that. If p, d or f levels of Pa and I form a band edge, spin–orbit coupling mixes them, which can brighten a weak or forbidden transition, though not one that parity forbids, and can shrink the spread between polarisations. r²SCAN+rVV10 misplaces the f levels of Pa, so the transitions from or to them are unreliable.", "Spin–orbit coupling, which is left out, splits a partly filled f shell, and may change the gap and this spectrum markedly.", "The onsets share the error of HSE06's gap. We have no test on such magnets, and in our tests on four magnetic dioxides of actinides HSE06 missed the measured gap by 0.3 eV on average.", "Coordinates of k are in the reciprocal axes of the conventional cell.", "The remaining notes are on the crystal's structure and ground state.", "Few compounds of Pa have been made, so a missing competing phase is likelier than usual.", "A partly filled 5f shell has several states in r²SCAN, and a calculation can end in one that is up to 0.1 eV per atom above the lowest, with another gap and another ranking of the magnetic orders.", "r²SCAN puts the filled 5f levels of protactinium too high and the empty ones too low, so the real gap may be much wider than r²SCAN's, as it was by 1.5 to 2 eV in our tests of three dioxides.", "With spin–orbit coupling a gap in r²SCAN+rVV10 is usually too narrow, so it needn't be nearer the real one than the gap without.", "r²SCAN+rVV10 can choose the wrong magnetic order, or give one to a crystal that really has none."], "caution": "The crystal's structure or ground state is in some doubt; see the notes after the results.", "structure": {"cell": {"a": 16.333, "b": 4.14, "c": 7.6, "beta": 119.4}, "sites": [["Li", "2a", 0, 0, 0], ["Pa", "2d", 0, 0.5, 0.5], ["I", "4i", 0.1345, 0, 0.464], ["I", "4i", 0.3796, 0, 0.0362]], "relaxed_in": "r²SCAN+rVV10", "starting_structure": "a calculated one from the Alexandria database"}, "values": {"refractive_index_at_long_wavelengths": 2.39, "electronic_permittivity": 5.72, "refractive_index_at_589_nm": 2.31, "refractive_index_at_589_nm_by_polarisation": {"at 50° from c": 2.25, "at 20° from a": 2.31, "along b": 2.37}, "birefringence_at_long_wavelengths": 0.557, "birefringence_at_589_nm": 0.117, "abbe_number": null, "onset_of_direct_absorption_at_1_per_μm_eV": 0.91, "onset_above_band_gap_eV": 0.08, "onset_of_direct_absorption_at_10_per_μm_eV": 1.45, "direct_absorption_at_589_nm_per_μm": 0.8, "efficiency_of_an_ideal_solar_cell_0.5_μm_thick_by_direct_absorption_percent": 22.4}, "ground_state": {"method": "r²SCAN+rVV10", "program": "dft", "energy_above_hull_meV_per_atom": 38, "magnetic_order": "ferromagnetic", "kind_of_order_is_decided_in_this_method": false}, "notes_on_the_results": {"notes": ["Every transition is moved up by 0.29 eV, which makes the least direct gap 0.84 eV, as in HSE06. That is also its band gap, to within 0.02 eV.", "The transition across r²SCAN+rVV10's least direct gap, at the zone-boundary point k = (0.5, 0.5, −0.5), is weak: its Kane energy 2|p|²/m is 0.01 eV, as a mean over polarisations. No transition at that point up to 3.0 eV higher has a mean Kane energy of 1 eV.", "Some polarisation reaches 1 per μm at 0.89 eV, and each has done so by 2.06 eV. But they don't all reach it at once until 3.63 eV.", "Up to 8 eV, the mean ε₂, smoothed by 0.1 eV, has peaks of 4.7 at 1.6 eV, 2.1 at 2.3 eV, 5.5 at 4.9 eV and 9.1 at 7.4 eV.", "Light of 589 nm lies above the direct gap, so the index there is the real part of a complex one, which we haven't tested and which can change fast with the wavelength. The mean index doesn't rise from 656 nm to 486, where it is 1.97 and 1.95, so it has no Abbe number.", "Sunlight (AM1.5G) offers 53.1 mA/cm² above the band gap of 0.82 eV, of which a film 500 nm thick on a mirror, with no reflection at its front, absorbs 45.4. With only the radiative loss of a perfect absorber with that gap, a film's efficiency would be 22.4%.", "The remaining notes are on the crystal's structure and ground state.", "The crystal's relaxation moved far from the starting structure.", "The ground state's moments on protactinium are the spins alone, without the orbital moments that spin–orbit coupling brings. The real moments on protactinium, and their order, may be quite different, or they may vanish.", "The magnetic order is undecided, since the lowest states are too close to rank with confidence.", "The gap depends on the order: in r²SCAN+rVV10 and on the same k-points, another state, with opposed spins and no net moment, has a gap that is 0.14 eV wider."]}, "run_times": {"this_property": ["HSE06 single point with band energies, 2 runs (6 atoms, 36 k-points, bands at 6 k-points, spin-polarised): 4.1 to 4.8 min each on 16 vCPUs (Intel Xeon).", "PBEsol+U single point, 2 runs (6 atoms, 15 k-points, spin-polarised): 13 s each on 4 vCPUs (Intel Xeon).", "PBEsol+U search for the lowest filling of the orbitals (6 atoms, 15 k-points, spin-polarised, light settings): 12 s on 4 vCPUs (Intel Xeon).", "r²SCAN+rVV10 single point with independent-particle optics, 2 runs (6 atoms, 240 k-points, spin-polarised): 80 s (1 k-point for the optics, 23 empty bands) and 4.1 min (51 empty bands, k·p interpolation between the k-points) on 16 vCPUs.", "Together these used 3.9 vCPU-hours."]}}